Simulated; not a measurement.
{"formula": "La2IrPd3Ge4", "space_group": "P-4m2", "property": "orbital make-up of the electronic states", "method": {"name": "r²SCAN, with Löwdin's projections of the states", "program": "our DFT code", "known_error": "In our tests on 61 crystals, our DFT code and VASP agreed within 0.05 eV on a centre and 1 point on a share nine times in ten, but another choice of orbitals often changes a share by 10 to 60% of itself, and typically moves a centre by 0.1 eV, or by 0.3 for an early metal's d and 0.7 for a metal's p."}, "notes": ["Our DFT code projects the states on free atoms' orbitals, made orthogonal by Löwdin's method, and our own script averages over energy, so counts and shares are approximate.", "A shell's centre is the mean energy of the middle 80% of its filled states, over all its element's atoms, and its marks are the means around their 10% and 90% points. Its count includes its share of the bonds, so a formally empty shell has one too.", "Energies are from the Fermi level, and states are counted down to −12 eV, or −17 for La 5d, Ge 4s and Ge 4p. A shell may have gaps between its marks, so its centre is a mean and needn't be a level. Weight in a distant band can pull a mark far out, and the centre too.", "Densities of states are of both spins, and are converged to about 5%, except beside narrow peaks and in dips. Those at the Fermi level are averaged over about 0.1 eV, so beside a steep edge they take in its tail.", "The rest of the states lies in shells that aren't named, such as most elements' outer s, or in no orbital, as between the atoms. Most metals' empty p shells aren't projected on, so their neighbours' counts and shares take in part of that weight.", "The d shell of La is wide enough to take in part of the neighbours' states, so its weight in the filled states and at the Fermi level can be too high.", "The f shell of La is empty in the free atom, so its count is mixed in from other states, and its weight in the filled states and at the Fermi level depends much on the projection.", "These states are calculated without spin–orbit coupling, which would split Ir 5d."], "caution": "The crystal's structure or ground state is in some doubt; see the notes after the results.", "values": {"filled_shells": {"La 5d": {"electrons_per_atom": 2.1, "centre_eV": -2.67, "lower_mark_eV": -7.9, "upper_mark_eV": -0.3}, "La 4f": {"electrons_per_atom": 0.2, "centre_eV": -2.06, "lower_mark_eV": -5.4, "upper_mark_eV": -0.3}, "Ir 5d": {"electrons_per_atom": 8.0, "centre_eV": -2.93, "lower_mark_eV": -5.0, "upper_mark_eV": -1.1}, "Pd 4d": {"electrons_per_atom": 9.2, "centre_eV": -3.81, "lower_mark_eV": -5.3, "upper_mark_eV": -2.1}, "Ge 4s": {"electrons_per_atom": 1.4, "centre_eV": -8.98, "lower_mark_eV": -10.5, "upper_mark_eV": -2.9}, "Ge 4p": {"electrons_per_atom": 2.8, "centre_eV": -3.41, "lower_mark_eV": -5.9, "upper_mark_eV": -0.7}}, "states_at_the_fermi_level_per_eV_per_atom": 0.53, "mean_states_per_eV_per_atom_in_ranges_from_the_fermi_level": {"−1.5 to 0 eV": 0.5, "−0.3 to 0 eV": 0.53, "0 to 0.3 eV": 0.55, "0 to 1.5 eV": 0.45}, "shares_at_the_fermi_level_percent": {"Ge 4p": 29, "La 5d": 25, "Ir 5d": 17, "Pd 4d": 16, "Ge 4s": 3, "La 4f": 3, "the rest": 6}, "states_at_the_fermi_level_per_eV_per_atom_of_its_element": {"La 5d": 0.68, "La 4f": 0.081, "Ir 5d": 0.93, "Pd 4d": 0.28, "Ge 4s": 0.043, "Ge 4p": 0.38}}, "structure": {"cell": {"a": 4.336, "c": 10.239}, "sites": [["La", "2g", 0, 0.5, 0.2541], ["Ir", "1a", 0, 0, 0], ["Pd", "1b", 0.5, 0.5, 0], ["Pd", "2g", 0, 0.5, 0.6287], ["Ge", "1c", 0.5, 0.5, 0.5], ["Ge", "1d", 0, 0, 0.5], ["Ge", "2g", 0, 0.5, 0.8743]], "relaxed_in": "r²SCAN", "starting_structure": "a calculated one from the Alexandria database"}, "ground_state": {"method": "r²SCAN", "program": "our DFT code", "energy_above_hull_meV_per_atom": 28, "magnetic_order": "none"}, "notes_on_the_results": {"notes": ["Within 1.5 eV of the Fermi level the density of states, per eV and atom and averaged over about 0.1 eV, is highest (0.56) at +0.15 eV. Within 1.5 eV of the Fermi level it is lowest (0.24) at the upper end of that range.", "The remaining notes are on the crystal's structure and ground state.", "Another structure of this formula, one from the Materials Project in space group P4mm, lies 24 meV per atom below the crystal."]}, "run_times": {"this_property": ["Our DFT code, r²SCAN single point with density of states (10 atoms, 256 k-points, 1,575-point k-mesh for the density of states): 59 s on 16 vCPUs (Intel Xeon)."]}}